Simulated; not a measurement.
{"formula": "Pr2RhNpO8", "space_group": "P-1", "property": "relaxed structure and formation energy", "method": {"name": "r²SCAN", "program": "our DFT code", "known_error": "On compounds of Pa to Cm in our tests, with or without rVV10, it missed over 50 measured formation enthalpies by 0.07 to 0.08 eV per atom and 147 volumes by 2.2% on average."}, "notes": ["A learned potential took the relaxation's first steps, and DFT finished it. No distortion of lower symmetry was looked for, except any that an order of spins or orbitals brings, so the crystal may be unstable against one.", "The hull is built from a list of measured and predicted phases of these elements, in the same method. Most of those were relaxed by a learned potential and then loosely by DFT, which in a few left the potential's cell as it was.", "A label such as O1 counts that element's sites, in the structure's order.", "The formation energy is relative to double hcp Pr, fcc Rh, α-Np and O₂ molecules.", "Our list of phases has no other structure of this formula, so none was compared.", "Pr is calculated as trivalent, with its 4f electrons held in the core, so their moment and levels are left out. Its PAW file is pslibrary's, regenerated with an added f projector that was set by agreement with VASP.", "Holding 4f in the core leaves false steps in formation energy from one lanthanide to the next. In our tests against measurement, and relative to La₂O₃, the sesquioxides in plain r²SCAN are bound too weakly by 0.4 eV for each Pr, 0.25 for Nd and 0.1 for Sm, and too strongly by up to 0.1 for Tb to Er and 0.2 for Tm. Gd's and Lu's, with 4f in the valence, are 0.15 and 0.2 too weak on that scale. The steps are smaller in alloys. The energy above the hull mostly cancels these steps. A frozen 4f shell overstates the lanthanides' contraction. In our r²SCAN tests against measured cells, insulators' volumes were typically 2% too large with Pr or Nd and 1 to 2% too small with Dy to Tm, against 0.5% too large with Y, La or Lu. Pr's filled 4f level can really lie above the anions' bands, and narrow the gap greatly. Pr₂O₃'s measured optical gap is 3.9 eV (quoted by Boust et al., arXiv:2110.00400), while in our test HSE06 gave 5.3 with Pr's 4f shell frozen.", "A partly filled 5f shell has several states in r²SCAN, and a calculation can end in one that is up to 0.1 eV per atom above the lowest, with another gap and another ranking of the magnetic orders.", "The moments on neptunium are the spins alone, without the orbital moment, which opposes the spin and is usually as large or larger. The real moments on neptunium, and their order, may be quite different, or they may vanish.", "Neptunium has no stable isotope, so this crystal is radioactive.", "The calculation leaves out spin–orbit coupling, which is strong on Rh, and can change or remove the moments, and with them the order and any gap.", "r²SCAN can choose the wrong magnetic order, or give one to a crystal that really has none."], "structure": {"cell": {"a": 5.206, "b": 6.049, "c": 6.246, "alpha": 74.87, "beta": 75.25, "gamma": 70.91}, "sites": [["Pr", "2i", 0.389, 0.3473, 0.8283], ["Rh", "1a", 0, 0, 0], ["Np", "1b", 0, 0, 0.5], ["O", "2i", 0.209, 0.6607, 0.0346], ["O", "2i", 0.224, 0.0797, 0.694], ["O", "2i", 0.248, 0.6765, 0.5219], ["O", "2i", 0.2512, 0.0638, 0.1662]], "relaxed_in": "r²SCAN", "before_relaxation": {"source": "a calculated one from the Alexandria database", "space_group": "P-1", "cell": {"a": 5.213, "b": 6.082, "c": 6.24, "alpha": 75.17, "beta": 75.62, "gamma": 71.36}, "sites": [["Pr", "2i", 0.3896, 0.3491, 0.8309], ["Rh", "1a", 0, 0, 0], ["Np", "1b", 0, 0, 0.5], ["O", "2i", 0.214, 0.6536, 0.0362], ["O", "2i", 0.2225, 0.0841, 0.6865], ["O", "2i", 0.2496, 0.6787, 0.5234], ["O", "2i", 0.2523, 0.0655, 0.1696]]}}, "values": {"formation_energy_eV_per_atom": -2.788, "energy_above_hull_meV_per_atom": 4, "band_gap_eV": 0.3, "gap_is_direct": false, "least_direct_gap_eV": 0.37, "density_g_per_cm3": 7.06, "volume_Å3_per_atom": 14.69, "magnetic_order_without_4f_moments": "ferrimagnetic", "kind_of_order_is_decided_in_this_method": true, "net_moment_without_4f_moments_μB_per_formula_unit": 0.0, "dimensions_of_bonding": 3, "is_polar": false, "nearest_neighbours_Å": {"Np–O": 1.95, "Rh–O": 1.97, "Pr–O": 2.37}, "neighbours": {"Pr": "8 O (7 at 2.37 to 2.58 and 1 at 3.02 Å)", "Rh": "6 O (2 at 1.97, 2 at 2.00 and 2 at 2.04 Å) [RhO₆ octahedron, angles 86 to 94°]", "Np": "6 O (2 at 1.95, 2 at 2.11 and 2 at 2.17 Å) [NpO₆ octahedron, uneven bonds, angles 80 to 100°]", "O1": "1 Rh at 1.97 Å and 3 Pr (1 at 2.37, 1 at 2.44 and 1 at 3.02 Å)", "O2": "1 Rh at 2.00 Å, 1 Np at 2.11 Å and 1 Pr at 2.46 Å", "O3": "1 Np at 1.95 Å and 2 Pr at 2.44 and 2.50 Å", "O4": "1 Rh at 2.04 Å, 1 Np at 2.17 Å and 2 Pr at 2.46 and 2.58 Å"}, "shortest_distances_of_other_pairs_Å": {"Rh–Np": 3.12, "Pr–Rh": 3.19, "Pr–Np": 3.65, "Pr–Pr": 3.75}, "lowest_mixture_of_other_formulas": [{"formula": "Pr6NpO12", "space_group": "R-3", "share_of_atoms": 0.317, "formation_energy_eV_per_atom": -3.566, "structure_is_from": "Alexandria"}, {"formula": "RhO2", "space_group": "P4_2/mnm", "share_of_atoms": 0.25, "formation_energy_eV_per_atom": -0.956, "structure_is_from": "the Materials Project"}, {"formula": "PrNpO5", "space_group": "C2/c", "share_of_atoms": 0.233, "formation_energy_eV_per_atom": -3.063, "structure_is_by_analogy": true}, {"formula": "PrNpO4", "space_group": "R-3m", "share_of_atoms": 0.2, "formation_energy_eV_per_atom": -3.544, "structure_is_from": "OQMD"}], "energy_above_that_mixture_meV_per_atom": 4}, "notes_on_the_results": {"notes": ["Through its 8 O, Pr shares a face with 1 Rh, edges with 4 Pr, 1 Rh and 1 Np, and corners with 2 Pr, 1 Rh and 3 Np. Through its 6 O, Rh shares faces with 2 Pr, edges with 2 Pr and 2 Np, and corners with 2 Pr. Through its 6 O, Np shares edges with 2 Pr and 2 Rh, and corners with 6 Pr.", "The band gap is indirect, from the zone-boundary point k = (0, 0.5, 0) to a point near k = (−0.17, 0.32, 0.51). Both edges of the gap belong to the spin of the negative moments. The least direct gap within one spin lies at the zone-boundary point k = (0, 0.5, 0.5). r²SCAN puts the filled 5f levels of neptunium too high and the empty ones too low, so the real gap may be much wider than r²SCAN's, as it was by 1.5 to 2 eV in our tests of three dioxides. Here k is in the reciprocal axes of the conventional cell.", "Its bands and formation energy have no values with spin–orbit coupling, since VASP, which has to add it for this crystal, doesn't find our DFT code's moments in r²SCAN."]}, "run_times": {"relaxation_and_ground_state": ["The learned potential PET-OMat, first guess at the structure, which DFT may not use (12 atoms): 7 s on 4 vCPUs (Intel Xeon).", "Our DFT code, r²SCAN single point, 5 runs (12 atoms): from 36 s (72 k-points, light settings) to 76 s (72 k-points, spin-polarised, light settings) on 4 vCPUs (Intel Xeon), summing to 4.8 min.", "Our DFT code, r²SCAN single point, 30 runs: from 8 s (24 atoms, 36 k-points, spin-polarised, light settings) to 2.8 min (24 atoms, 40 k-points, spin-polarised, light settings) on 16 vCPUs, summing to 22 min.", "Our DFT code, r²SCAN relaxation, 3 runs (12 atoms): from 74 s (240 k-points, 3 steps) to 2.2 min (120 k-points, spin-polarised, 9 steps) on 16 vCPUs (Intel Xeon), summing to 5.7 min.", "Our DFT code, r²SCAN single point with band energies, 2 runs (12 atoms, 252 k-points, spin-polarised): 72 s (bands at 53 k-points) and 90 s (bands at 359 k-points) on 16 vCPUs (Intel Xeon)."]}}